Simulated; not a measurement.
{"material": "amorphous C₈₉Si₁₁ at 3.146 g/cm³", "family": "covalent amorphous films", "design": {"base": "C", "second": "Si", "second_percent": 11, "third": null, "third_percent": 0, "fourth": null, "fourth_percent": 0, "packing": 100}, "nominal_atomic_percent": {"C": 89.0, "Si": 11.0}, "method": "One cell of this glass, which learned potentials quenched from the melt and DFT then relaxed. One cell's values scatter about the glass's. Springs hindered gas molecules from forming while it was hot, and where there is Si they also hinder any O from bonding to C or H. The density is an input. So fast a quench leaves far more dangling bonds than a real film has, and the composition may really crystallise or unmix. VASP then calculated the cells in r²SCAN+rVV10 at one k-point, without spin. A learned potential proposes how the ions follow a strain or a field, and directions in which it slides are pinned. That can leave one cell's modulus a fifth too high. The moduli are Voigt's averages, an upper bound. Neighbours are counted within 0.4 Å of the sum of their covalent radii but not across four-membered rings, and their means are over the atoms other than hydrogen. The mean bond length averages each kind of bond's median, and leaves out bonds to hydrogen. The formation energy is from the elements' crystals and molecules, with no correction. The electrons' responses are plain r²SCAN's. The spectrum is of independent electrons on a finer mesh, with the empty bands raised by HSE06's shift. The index is at 633 nm, from ε∞ in a finite field, with that spectrum's dispersion.", "check_against_measurements": {"summary": "Against measurements on deposited films, at their measured densities, this method's mean error, and its root-mean-square error in a change, were: Young's modulus 15% high and 31% (9 cases, and 4 with no value); index 31% high and 76% (10 cases, and 7 with no value); dielectric constant κ 4% low and 23% (13 cases, and 1 with no value). Over amorphous materials of all sorts, they were 1% high and 2% for 50 bond lengths, and 1% high and 13% for 53 coordination numbers. The index did no better than predicting no change. No formation energy or thermal conductivity was compared.", "properties": {"Young's modulus": {"bar": "missed, with an error in a change of 31%, against a bar of 22% and 143% for predicting no change", "least_change_taken_as_resolved": "37%"}, "dielectric constant κ": {"bar": "missed, with an error in a change of 23%, against a bar of 15% and 40% for predicting no change", "least_change_taken_as_resolved": "27%"}, "mean bond length": {"bar": "missed, with an error in a change of 2.7% among films, against a bar of 2% and 22% for predicting no change", "least_change_taken_as_resolved": "4%"}, "mean coordination number": {"bar": "missed, with an error in a change of 13% (15% among films), against a bar of 10% and 69% for predicting no change", "least_change_taken_as_resolved": "17%"}}, "failed": {"refractive index": "an error in a change of 76%, against a bar of 3.5% and 18% for predicting no change"}}, "atoms_in_the_cell": {"C": 89, "Si": 11}, "density_g_per_cm3": 3.146, "youngs_modulus_gpa": 539.869, "mean_coordination": 3.78, "mean_bond_length_angstrom": 1.623, "formation_energy_ev_per_atom": 0.603, "pressure_gpa": 4.338, "bulk_modulus_gpa": 287.756, "shear_modulus_gpa": 227.35, "hse06_gap_between_levels_at_gamma_ev": 0.495, "failures": ["It gave no response to a field. The electrons didn't reach self-consistency."], "structure_from_the_learned_potential": {"cubic_cell_side_angstrom": 8.993, "positions_angstrom": {"C": [[0.424, 2.937, 8.385], [2.727, 6.183, 3.407], [0.431, 1.164, 3.427], [0.755, 6.22, 7.197], [5.304, 0.834, 1.999], [4.694, 7.375, 5.086], [5.13, 4.885, 0.877], [2.263, 5.225, 2.294], [7.167, 0.506, 3.823], [5.059, 8.701, 4.831], [7.004, 6.27, 5.868], [1.832, 7.164, 7.817], [2.61, 5.601, 0.837], [7.524, 4.83, 5.679], [6.317, 6.22, 7.251], [6.241, 2.769, 1.031], [6.282, 0.988, 7.773], [4.633, 2.851, 7.895], [7.325, 1.985, 7.692], [3.316, 3.132, 7.15], [1.357, 3.135, 0.403], [4.775, 2.684, 3.549], [4.117, 5.841, 0.235], [1.731, 1.7, 2.801], [4.155, 7.665, 2.072], [4.868, 5.168, 2.515], [2.942, 0.6, 4.644], [6.885, 3.326, 7.405], [5.195, 5.14, 6.994], [0.26, 3.84, 7.32], [5.971, 2.733, 4.572], [4.228, 1.622, 2.56], [8.027, 8.608, 6.899], [4.967, 1.381, 7.846], [4.32, 7.947, 7.916], [4.969, 3.35, 0.551], [1.731, 6.974, 0.37], [7.194, 3.757, 1.173], [2.694, 4.424, 7.69], [3.969, 4.577, 4.849], [7.643, 0.4, 1.356], [1.369, 4.768, 6.907], [6.76, 5.117, 0.646], [5.78, 6.373, 4.925], [7.195, 6.199, 1.682], [7.871, 4.317, 7.107], [1.645, 4.617, 5.411], [5.777, 7.613, 7.507], [0.67, 0.891, 4.98], [2.346, 4.228, 0.148], [2.828, 5.593, 4.878], [1.889, 8.38, 1.136], [2.857, 3.885, 2.672], [1.962, 3.029, 3.459], [6.692, 8.649, 7.485], [3.958, 0.426, 7.691], [2.36, 8.137, 4.877], [1.752, 1.902, 1.234], [2.199, 3.052, 4.936], [8.283, 3.6, 1.994], [4.079, 6.391, 2.812], [5.227, 5.05, 5.398], [0.297, 6.592, 0.488], [2.814, 8.424, 2.349], [1.935, 1.594, 5.36], [4.294, 0.825, 5.134], [8.73, 6.191, 8.322], [5.433, 8.424, 2.449], [5.628, 3.746, 7.391], [6.413, 1.399, 1.427], [3.597, 3.258, 5.56], [3.287, 7.03, 5.61], [2.063, 7.546, 3.448], [7.399, 5.547, 8.178], [8.501, 1.874, 8.547], [4.573, 7.316, 0.473], [7.144, 1.833, 4.522], [8.747, 0.833, 0.454], [6.037, 8.745, 3.788], [1.059, 8.496, 5.49], [6.358, 4.187, 4.872], [2.983, 0.814, 3.059], [4.176, 4.074, 3.375], [1.179, 0.556, 0.798], [4.599, 2.257, 5.024], [3.825, 5.565, 7.7], [8.308, 0.218, 2.892], [3.28, 6.963, 7.217], [8.664, 6.466, 1.766]], "Si": [[0.033, 4.716, 4.596], [0.882, 8.765, 7.403], [8.53, 2.75, 3.57], [6.432, 7.781, 1.101], [8.641, 7.243, 5.786], [0.129, 7.488, 3.261], [3.406, 2.792, 1.268], [8.11, 1.259, 5.985], [6.468, 5.498, 3.345], [0.435, 4.911, 2.398], [2.436, 1.41, 7.169]]}}, "structure_relaxed_by_dft": {"cubic_cell_side_angstrom": 8.993, "positions_angstrom": {"C": [[0.501, 2.89, 8.297], [2.687, 6.179, 3.406], [0.442, 1.141, 3.427], [0.769, 6.215, 7.206], [5.34, 0.851, 2.026], [4.581, 7.24, 4.706], [5.111, 4.895, 0.915], [2.263, 5.228, 2.315], [7.197, 0.529, 3.817], [5.029, 8.672, 4.732], [6.977, 6.312, 5.863], [1.857, 7.158, 7.801], [2.627, 5.602, 0.855], [7.548, 4.816, 5.671], [6.318, 6.217, 7.262], [6.241, 2.778, 1.026], [6.291, 0.995, 7.815], [4.642, 2.87, 7.925], [7.319, 1.995, 7.706], [3.319, 3.141, 7.173], [1.392, 3.146, 0.403], [4.779, 2.685, 3.559], [4.104, 5.846, 0.268], [1.735, 1.676, 2.801], [4.162, 7.697, 2.106], [4.877, 5.173, 2.578], [2.913, 0.583, 4.669], [6.883, 3.328, 7.387], [5.197, 5.142, 6.99], [0.277, 3.878, 7.351], [5.97, 2.726, 4.553], [4.24, 1.61, 2.588], [8.04, 8.575, 6.967], [4.953, 1.384, 7.857], [4.303, 7.953, 7.962], [4.937, 3.356, 0.541], [1.741, 6.98, 0.364], [7.204, 3.762, 1.136], [2.692, 4.44, 7.697], [3.959, 4.559, 4.862], [7.659, 0.419, 1.325], [1.372, 4.791, 6.924], [6.755, 5.116, 0.643], [5.805, 6.356, 4.893], [7.198, 6.193, 1.671], [7.872, 4.324, 7.107], [1.636, 4.592, 5.423], [5.792, 7.606, 7.607], [0.645, 0.876, 4.989], [2.331, 4.259, 0.154], [2.791, 5.573, 4.886], [1.912, 8.392, 1.13], [2.836, 3.885, 2.699], [1.904, 3.02, 3.483], [6.703, 8.649, 7.567], [3.94, 0.445, 7.775], [2.329, 8.118, 4.863], [1.758, 1.89, 1.255], [2.18, 3.04, 4.974], [8.345, 3.584, 1.903], [4.111, 6.517, 3.063], [5.236, 5.035, 5.394], [0.304, 6.616, 0.478], [2.818, 8.435, 2.36], [1.916, 1.574, 5.397], [4.301, 0.778, 5.072], [8.731, 6.201, 8.326], [5.46, 8.441, 2.434], [5.63, 3.747, 7.365], [6.427, 1.404, 1.385], [3.59, 3.235, 5.575], [3.25, 6.99, 5.554], [2.043, 7.558, 3.432], [7.405, 5.547, 8.177], [8.511, 1.88, 8.518], [4.533, 7.31, 0.525], [7.17, 1.863, 4.506], [8.756, 0.829, 0.414], [6.052, 8.779, 3.772], [1.005, 8.458, 5.452], [6.376, 4.169, 4.87], [2.982, 0.813, 3.083], [4.157, 4.071, 3.387], [1.202, 0.559, 0.777], [4.612, 2.233, 5.024], [3.831, 5.572, 7.705], [8.306, 0.238, 2.851], [3.304, 6.963, 7.198], [8.662, 6.482, 1.753]], "Si": [[0.039, 4.906, 4.588], [0.886, 8.752, 7.409], [8.622, 2.771, 3.491], [6.409, 7.763, 1.057], [8.623, 7.226, 5.867], [0.153, 7.535, 3.203], [3.422, 2.772, 1.32], [8.053, 1.181, 5.969], [6.473, 5.489, 3.346], [0.424, 4.939, 2.351], [2.424, 1.428, 7.228]]}}, "run_times": ["melt and quenches on learned NEPs in LAMMPS, and an anneal on PET-MAD-S 1.6, 6 runs (100 atoms): 4,464 to 6,535 s each on 4 vCPUs (AMD EPYC, Intel Xeon).", "r²SCAN+rVV10 relaxation in VASP, 6 runs (100 atoms): 288 to 697 s each on 16 vCPUs (AMD EPYC, Intel Xeon).", "r²SCAN response to a field in VASP, with no result, 3 runs: 32 to 2,610 s each on 16 vCPUs (AMD EPYC).", "r²SCAN+rVV10 elastic constants in VASP, 6 runs (100 atoms): 400 to 1,058 s each on 16 vCPUs (AMD EPYC, Intel Xeon).", "HSE06 levels in VASP, 4 runs (100 atoms): 47 to 104 s each on 16 vCPUs (AMD EPYC).", "r²SCAN optical spectrum in VASP, 4 runs (100 atoms): 177 to 323 s each on 16 vCPUs (AMD EPYC).", "r²SCAN response to a field in VASP (100 atoms): 793 s on 16 vCPUs (AMD EPYC).", "a step, with no result: 270 s on 16 vCPUs (AMD EPYC)."]}